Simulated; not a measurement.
{"property": "formation energy and charge levels of a defect in a 2D semiconductor or insulator", "host": "monolayer PtS₂ (1T)", "formula": "PtS2", "defect": "the atoms of CH on a site of S", "symbol": "CH_S", "series": ["Groups on a site of S, in monolayer PtS₂, with what is put in changing", "Monolayers with CH on the site of an anion, with the host changing"], "method": "Plane-wave PAW DFT in our DFT code, on a free-standing monolayer that repeats only in its plane, with no symmetry and no vibrations. r²SCAN+rVV10 made 91 rough relaxations in a cell of 36 sites at one k-point, from different sites, remade bonds, random moves and net spins, and from the lowest neutral shapes among 120 relaxations in the learned potential PET-MAD and in another. r²SCAN+rVV10 relaxed the lowest few at each charge in the main cell of 75 sites at Γ, and HSE06, which has no dispersion here, relaxed the lowest few of those, and each charge's shape at the next. r²SCAN+rVV10 also tried HSE06's lowest. rev-vdW-DF2 relaxed only r²SCAN+rVV10's lowest, or failing that HSE06's. Each of these three functionals has its own lattice, which is held. Forces were brought under 0.025 eV/Å. The charges from −2 to +2 were tried. The screened hybrid is a single point on HSE06's structure. It is r²SCAN with a share of exact exchange that follows the sheet's calculated screening, from 7% at short range to 100% at long range. Spin–orbit coupling is only in the values that name it, which are single points with any moment along the normal. Each listed charge's lowest state in the main cell was tested by our DFT code's search for lower electronic states. A charged cell is corrected to a lone defect by our own form of the dielectric-slab correction (after Komsa and others, Phys. Rev. X 4, 031044), with r²SCAN+rVV10's static polarisabilities and the far atoms' potentials.", "lab_check_and_known_error": "This kind missed its lab check for levels, sites and ionisation energies, and passed it for the type of doping. The levels were measured by tunnelling in Mo and W dichalcogenides on substrates, while these sheets are free, and are themselves uncertain by 0.1 to 0.35 eV. With spin–orbit shifts added, HSE06's one-electron levels missed 21 measured depths by 0.30 eV on average (14% of the gap, against a mark of 10%), mostly by being shallower, and ordered 87% of clearly different pairs rightly. Its charge transition levels missed 12 by 0.29 eV (15%), the screened hybrid's by 0.27 (14%), and both ordered only 55% rightly. HSE06 had the measured type of doping in 24 of 26 cases, and the site, shape or spin in 10 of 14, some of them measured on thicker crystals, and two hosts' ionisation energies missed by 3% on average. Before doubtful measurements were set aside those were 25 of 29, 10 of 15 and, for three hosts, 6%. No formation energy was checked against a measurement. In r²SCAN+rVV10, and mostly in Mo and W dichalcogenides, a cell about twice as large moved formation energies and levels by 0.02 eV on average (under 1% of the mean energy or gap), though a shallow carrier's can move by 0.2. In that functional VASP repeated 49 formation energies to 0.02 eV on average (0.7% of their mean size), and 99 levels to under 0.01 eV (0.3% of the gap). In 59 cases from across this kind, a search with three times the starts found an HSE06 state that was over 0.1 eV lower (4% of a typical gap) at 10 of 195 charges, by up to 0.85 eV, though at none in a Mo or W dichalcogenide.", "definitions": "A defect counts as named while its guests stay near their sites and no other atom leaves its own by most of a bond. Other defects of the same atoms, such as swaps, weren't searched in full. Charge transition levels are thermodynamic, between the lowest shapes and spins found at each charge, and include the weakly screened energy of charging a sheet in vacuum. Of the band gaps, only the screened hybrid's and G₀W₀'s have that energy too, so a level just beyond another method's edge (a negative depth) can be inside a free sheet's gap. The screened hybrid's depths can be a few tenths of an eV too large, as its gap is mostly wider than G₀W₀'s and lacks spin–orbit coupling. A substrate or a dielectric would narrow the gap, and make donors and acceptors shallower. A carrier spreads over the cell if its mean weight on the outer half of the atoms is over 60% of that on all. A charge that is only such a carrier isn't counted, and a method that doesn't hold a charge has no value for its levels. A defect that is positive at mid-gap acts as a donor, and one that is negative as an acceptor, while a neutral one may still be a deep trap. There two charges are given where a level lies within 0.1 eV, and a neutral defect's spread carrier counts as given up. The screening length is 2π times the in-plane polarisability. One-electron levels are Kohn–Sham eigenvalues above that method's valence band, aligned by the far atoms with no charge correction. They're among the ten bands on either side of the last filled one, less those that spread over the cell. Without spin or spin–orbit coupling each holds two electrons. HSE06's solid reservoirs have r²SCAN+rVV10's cells, which are scaled to its own minimum unless they hold layers, chains or molecules. In a limit that is rich in one of the host's elements, the monolayer sets the other's, and no further compound is considered. A method in which the monolayer is unstable against its elements has no such limits. Heights count from the bent sheet, and nearest atoms are in Å from the defect's middle, with z along the normal. Moments are Hirshfeld's. A small v is a vacancy.", "notes": ["HSE06 suits metals poorly, so its formation energies that rest on metallic Pt are less sure, though the levels don't rest on that. In HSE06, r²SCAN+rVV10 and rev-vdW-DF2 that metal has a cohesion of about 4.9, 6.1 and 5.9 eV an atom.", "In r²SCAN+rVV10 the level to the charge +2 lies well inside the valence band, and isn't listed.", "At the charge -2, r²SCAN+rVV10 didn't hold a further electron at the defect."], "host_values": {"lattice_constants_Å": {"HSE06": [3.525], "r²SCAN+rVV10": [3.524], "rev-vdW-DF2": [3.551]}, "bonds_in_HSE06_Å": {"Pt–S": [2.38]}, "band_gap_eV": {"HSE06": 2.69, "screened hybrid": 3.16, "r²SCAN+rVV10": 2.06, "rev-vdW-DF2": 1.76, "r²SCAN+rVV10 with spin–orbit coupling": 2.02, "G₀W₀ from r²SCAN, on HSE06's structure": 3.03}, "valence_band_from_the_vacuum_eV": {"HSE06": -7.02, "screened hybrid": -7.26, "r²SCAN+rVV10": -6.68, "rev-vdW-DF2": -6.56, "r²SCAN+rVV10 with spin–orbit coupling": -6.6}, "static_screening_length_in_r²SCAN+rVV10_Å": 37.1, "carriers_trapped_by_the_perfect_sheet": {"about": "In the same cells and methods, the sheet with no defect was searched for a pair of holes or of electrons that traps itself, from joined atoms and broken bonds, and in HSE06 for a single carrier, from a few distortions. A positive depth means that they are lower trapped than in the band, and a negative one that the state is metastable. No barrier to trapping was calculated, and none of this was checked against a measurement.", "states": [{"carriers": "an electron", "structure_in_HSE06": "No bond is made or broken. The largest moment is 0.37 μB, on Pt.", "transition": "(0/-1)", "below_the_conduction_band_eV": {"HSE06": -0.29, "screened hybrid": 0.0}}, {"carriers": "a hole", "structure_in_HSE06": "No bond is made or broken. The largest moment is 0.27 μB, on S.", "transition": "(+1/0)", "above_the_valence_band_eV": {"HSE06": -0.38}}]}, "formation_energy_eV_per_formula_unit": {"HSE06": -1.43, "r²SCAN+rVV10": -1.1, "rev-vdW-DF2": -0.99}}, "formation_energy_when_neutral_eV": {"from graphite, H₂ gas and α-S": {"HSE06": 3.15, "r²SCAN+rVV10": 2.97, "rev-vdW-DF2": 2.87}, "on the two limits": "They are lower bounds, since a guest's own compounds with the host's elements may form first, which can raise them by several eV.", "Pt-rich, with C from graphite and H from H₂ gas": {"HSE06": 2.44, "r²SCAN+rVV10": 2.42, "rev-vdW-DF2": 2.37}, "S-rich, with C from graphite and H from H₂ gas": {"HSE06": 3.15, "r²SCAN+rVV10": 2.97, "rev-vdW-DF2": 2.87}}, "charge_with_the_Fermi_level_at_mid_gap": {"HSE06": "-1", "screened hybrid": "-1", "r²SCAN+rVV10": "-1", "rev-vdW-DF2": "0 or -1"}, "charges_stable_within_the_gap": {"HSE06": [1, 0, -1], "screened hybrid": [1, 0, -1]}, "charge_transition_levels": [{"transition": "(+1/0)", "from_the_vacuum_eV": {"HSE06": -6.85, "screened hybrid": -6.84, "r²SCAN+rVV10": -6.75, "rev-vdW-DF2": -6.66, "r²SCAN+rVV10 with spin–orbit coupling": -6.74}, "above_the_valence_band_eV": {"HSE06": 0.17, "screened hybrid": 0.42, "r²SCAN+rVV10": -0.07, "rev-vdW-DF2": -0.1, "r²SCAN+rVV10 with spin–orbit coupling": -0.14}, "below_the_conduction_band_eV": {"HSE06": 2.52, "screened hybrid": 2.74, "r²SCAN+rVV10": 2.13, "rev-vdW-DF2": 1.86, "r²SCAN+rVV10 with spin–orbit coupling": 2.16}}, {"transition": "(0/-1)", "from_the_vacuum_eV": {"HSE06": -5.95, "screened hybrid": -5.87, "r²SCAN+rVV10": -5.77, "rev-vdW-DF2": -5.75, "r²SCAN+rVV10 with spin–orbit coupling": -5.74}, "above_the_valence_band_eV": {"HSE06": 1.07, "screened hybrid": 1.39, "r²SCAN+rVV10": 0.91, "rev-vdW-DF2": 0.81, "r²SCAN+rVV10 with spin–orbit coupling": 0.86}, "below_the_conduction_band_eV": {"HSE06": 1.62, "screened hybrid": 1.77, "r²SCAN+rVV10": 1.15, "rev-vdW-DF2": 0.95, "r²SCAN+rVV10 with spin–orbit coupling": 1.15}}], "agreement_of_the_methods": "HSE06, r²SCAN+rVV10 and rev-vdW-DF2 agree on the sign of the formation energy from the elements, and span 0.28 eV, or 9% of the largest. HSE06, screened hybrid, r²SCAN+rVV10 and rev-vdW-DF2 agree on its charge at mid-gap, though a level lies close to there. From the vacuum, the 4 functionals' (+1/0) levels span 0.19 eV, or 7% of HSE06's gap. From the vacuum, the 4 functionals' (0/-1) levels span 0.20 eV, or 7% of HSE06's gap.", "states": [{"charge": 1, "method": "HSE06", "net_spin_μB": 0, "structure": "One C lies 0.24 Å inwards and 0.49 Å sideways from a site of S, with 1 H at 1.10 Å and 2 Pt at 1.99 Å. From it, that site's other neighbours are 1 Pt at 2.73 Å. One H lies 0.85 Å outwards and 0.43 Å sideways from a site of S, with 1 C at 1.10 Å.", "Bader_charges_e": ["C -0.25", "H +0.11"], "one_electron_levels_in_the_gap_eV": {"HSE06": ["1.20: empty, 44% on S, 35% on Pt, 19% on C", "2.49: empty, 43% on S, 35% on Pt, 18% on C"], "r²SCAN+rVV10 with spin–orbit coupling": ["0.48 (×2): empty", "1.94 (×2): empty"]}, "charge_correction_eV": 0.81, "nearest_atoms": ["C -0.03 -0.02 0.94", "H 0.03 0.02 2.04", "Pt 0.39 -1.71 -0.02", "Pt -1.28 1.19 -0.02", "Pt 2.14 1.24 -0.14", "S -1.38 -0.80 -1.32", "S -3.10 0.22 1.20", "S -1.36 -2.80 1.20", "S 2.16 -0.81 -1.33", "S 0.38 2.28 -1.33", "S 3.85 0.23 1.16", "S 2.12 3.22 1.16", "S -1.32 3.24 1.21", "S 2.14 -2.77 1.21"], "next_states_found": [{"higher_by_eV": {"HSE06": 0.18}, "net_spin_μB": 2, "structure": "One C lies 0.32 Å inwards from a site of S, with 1 H at 1.09 Å and 3 Pt at 2.13 Å. One H lies 0.77 Å outwards from a site of S, with 1 C at 1.09 Å."}]}, {"charge": 0, "method": "HSE06", "net_spin_μB": 1, "structure": "One C lies 0.37 Å inwards and 0.15 Å sideways from a site of S, with 1 H at 1.09 Å and 3 Pt at 2.07 (×2) and 2.28 Å. One H lies 0.72 Å outwards and 0.06 Å sideways from a site of S, with 1 C at 1.09 Å.", "largest_moments_μB": ["S 0.25", "C 0.23", "Pt 0.06", "Pt 0.06", "Pt 0.05"], "Bader_charges_e": ["C -0.30", "H +0.07"], "one_electron_levels_in_the_gap_eV": {"HSE06": ["0.06: up, filled, 69% on S, 20% on Pt, 10% on C", "0.15: up, filled, 60% on S, 26% on Pt, 12% on C", "0.15: down, filled, 68% on S, 20% on Pt, 11% on C", "1.08: down, empty, 51% on S, 28% on Pt, 18% on C"], "r²SCAN+rVV10 with spin–orbit coupling": ["0.02: filled", "0.07: filled", "0.14: filled", "0.22: filled", "0.56: empty"]}, "nearest_atoms": ["C -0.04 -0.02 0.77", "H 0.04 0.02 1.86", "Pt 0.10 -1.89 -0.11", "Pt -1.58 1.04 -0.11", "Pt 1.77 1.03 -0.14", "S -1.67 -0.97 -1.36", "S 1.87 -0.98 -1.38", "S 0.09 2.12 -1.38", "S -3.36 0.06 1.15", "S -1.63 -2.94 1.15", "S 3.52 0.04 1.14", "S 1.80 3.03 1.14", "S -1.63 3.06 1.15", "S 1.83 -2.94 1.15"]}, {"charge": -1, "method": "HSE06", "net_spin_μB": 0, "structure": "One C lies 0.46 Å inwards from a site of S, with 1 H at 1.09 Å and 3 Pt at 2.11 Å. One H lies 0.64 Å outwards from a site of S, with 1 C at 1.09 Å.", "Bader_charges_e": ["C -0.29", "H +0.03"], "one_electron_levels_in_the_gap_eV": {"HSE06": ["0.03: filled, 71% on S, 22% on Pt", "0.41 (×2): filled, 62% on S, 23% on Pt, 14% on C"], "r²SCAN+rVV10 with spin–orbit coupling": ["0.08 (×2): filled", "0.11 (×2): filled", "0.33 (×2): filled", "0.48 (×2): filled"]}, "charge_correction_eV": 0.78, "nearest_atoms": ["C 0.00 0.00 0.66", "H 0.00 0.00 1.76", "Pt 0.00 -1.95 -0.15", "Pt -1.69 0.97 -0.15", "Pt 1.69 0.97 -0.15", "S 1.78 -1.03 -1.38", "S 0.00 2.05 -1.39", "S -1.78 -1.03 -1.38", "S -1.72 2.98 1.12", "S 1.73 -2.98 1.12", "S 1.72 2.98 1.12", "S -1.73 -2.98 1.12", "S 3.45 -0.01 1.12", "S -3.44 -0.01 1.12"]}], "lowest_neutral_shapes_of_the_search": [{"method": "r²SCAN+rVV10, roughly, in the small cell", "above_the_lowest_eV": 0.0, "net_spin_μB": 1, "structure": "One C lies 0.37 Å inwards and 0.11 Å sideways from a site of S, with 1 H at 1.09 Å and 3 Pt at 2.08 (×2) and 2.25 Å. One H lies 0.72 Å outwards from a site of S, with 1 C at 1.09 Å."}, {"method": "r²SCAN+rVV10, roughly, in the small cell", "above_the_lowest_eV": 1.16, "net_spin_μB": 1, "structure": "One S lies 0.33 Å outwards and 1.04 Å sideways from a site of S, with 1 C at 1.81 Å and 2 Pt at 2.34 and 2.44 Å. From it, that site's other neighbours are 1 Pt at 3.45 Å. One C lies 0.88 Å sideways from a site of S, with 1 H at 1.09 Å, 1 S at 1.81 Å and 2 Pt at 2.11 and 2.14 Å. From it, that site's other neighbours are 1 Pt at 3.21 Å. One H lies 0.90 Å outwards and 0.24 Å sideways from a site of S, with 1 C at 1.09 Å. Those two sites are 3.52 Å apart, in one plane of atoms."}, {"method": "r²SCAN+rVV10, roughly, in the small cell", "above_the_lowest_eV": 1.66, "net_spin_μB": 1, "structure": "One C lies 0.73 Å inwards and 0.07 Å sideways from a site of S, with 3 Pt at 2.00 (×2) and 2.03 Å. One H lies 1.06 Å beyond the sheet's outer plane of atoms, leaning from its nearest atom, with 1 S at 1.36 Å. Of the host's atoms, these have drawn apart: Pt–S from 2.39 to 2.95 Å."}, {"method": "r²SCAN+rVV10, roughly, in the small cell", "above_the_lowest_eV": 1.68, "net_spin_μB": 1, "structure": "One C lies 0.53 Å inwards from a site of S, with 3 Pt at 2.07 Å. One H lies 1.25 Å beyond the sheet's outer plane of atoms, in line with a site of S along the normal, with 1 S at 1.36 Å."}], "run_times": ["r²SCAN+rVV10 single point in our DFT code (36 atoms): 13 s on 4 vCPUs (AMD EPYC).", "r²SCAN+rVV10 rough relaxations of the search, up to eight in turn, in our DFT code, 18 runs (37 atoms): 18 to 767 s each on 4 vCPUs (AMD EPYC 9755).", "relaxations with a learned potential, and not DFT (37 atoms): 5 s on one shared H100.", "relaxations with the learned potential PET-MAD, and not DFT (37 atoms): 92 s on 16 vCPUs (AMD EPYC).", "r²SCAN+rVV10 single point in our DFT code, 5 runs (75 to 76 atoms): 23 to 79 s each on 16 vCPUs (AMD EPYC, Intel Xeon 6975P-C, Intel Xeon Platinum 8488C).", "r²SCAN+rVV10 relaxation in our DFT code, 10 runs (76 atoms): 61 to 503 s each on 16 vCPUs (AMD EPYC 9755, Intel Xeon 6975P-C, Intel Xeon Platinum 8124M).", "HSE06 single point in our DFT code (75 atoms): 15 s on one H200.", "HSE06 relaxation in our DFT code, 10 runs (76 atoms): 11 to 35 s each on one H100.", "HSE06 search for a lower electronic state in our DFT code, 3 runs (76 atoms): 26 to 37 s each on one H100.", "r²SCAN+rVV10 search for a lower electronic state in our DFT code, 4 runs (76 atoms): 185 to 388 s each on 16 vCPUs (AMD EPYC 9755, Intel Xeon 6975P-C, Intel Xeon Platinum 8488C).", "screened hybrid single point in our DFT code (75 atoms): 20 s on one H200.", "screened hybrid single point with a search for a lower electronic state in our DFT code, 3 runs (76 atoms): 29 to 59 s each on one H100.", "rev-vdW-DF2 single point in our DFT code (75 atoms): 38 s on 16 vCPUs (AMD EPYC).", "rev-vdW-DF2 relaxation with a search for a lower electronic state in our DFT code, 3 runs (76 atoms): 74 to 226 s each on 16 vCPUs (AMD EPYC 9755, Intel Xeon 6975P-C).", "r²SCAN+rVV10 spin–orbit single point in our DFT code (75 atoms): 12 s on one H200.", "r²SCAN+rVV10 spin–orbit single point with a search for a lower electronic state in our DFT code, 3 runs (76 atoms): 14 to 22 s each on one H100."]}